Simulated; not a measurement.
{"formula": "Na2Pb3ThSe6", "space_group": "C2/m", "property": "effective masses", "method": {"name": "r²SCAN+rVV10 without spin–orbit coupling or phonons, as the bare bands' conductivity masses, averaged over each edge's carriers at 300 K", "program": "The DFT code and BoltzTraP2 26.3.1", "known_error": "We have no test on the bands of thorium, whose masses depend strongly on the functional."}, "notes": ["A carrier's mass is the harmonic mean over directions.", "The distance to the next band is the least at one k-point, among the states within 0.1 eV of the edge.", "In reality an actinide's 5f bands are much changed by spin–orbit coupling and by correlation, which are left out, so the figures for any edge that is made of them are only a rough guide.", "Coordinates of k are in the reciprocal axes of the conventional cell.", "The remaining notes are on the crystal's structure and ground state.", "The gap in r²SCAN+rVV10 is typically 20 to 30% too narrow, by our tests.", "With spin–orbit coupling a gap in r²SCAN+rVV10 is usually too narrow, so it needn't be nearer the real one than the gap without."], "values": {"electron_mass_mₑ": 0.33, "electron_masses_by_direction_mₑ": {"at 5° from a": 0.24, "along b": 0.27, "at 5° from the normal to the ab plane": 0.75}, "electron_density_of_states_mass_mₑ": 0.34, "effective_density_of_conduction_states_at_300_K_per_cm3": 5e+18, "conduction_bottom_at": "zone-boundary point k = (0, 0, 0.5)", "distance_to_the_next_conduction_band_eV": 0.42, "hole_mass_mₑ": 0.5, "hole_masses_by_direction_mₑ": {"at 14° from [101]": 0.32, "at 15° from [10−1]": 0.59, "along b": 0.79}, "hole_density_of_states_mass_mₑ": 0.48, "effective_density_of_valence_states_at_300_K_per_cm3": 8.4e+18, "valence_top_at": "zone-boundary point k = (0, 0, 0.5)", "distance_to_the_next_valence_band_eV": 0.31}, "structure": {"cell": {"a": 7.393, "b": 12.782, "c": 7.5, "beta": 108.84}, "sites": [["Na", "4g", 0, 0.1673, 0], ["Pb", "2c", 0, 0, 0.5], ["Pb", "4h", 0, 0.3339, 0.5], ["Th", "2b", 0, 0.5, 0], ["Se", "4i", 0.261, 0, 0.2454], ["Se", "8j", 0.24, 0.3402, 0.2363]], "relaxed_in": "r²SCAN+rVV10", "starting_structure": "a calculated one from the Alexandria database"}, "ground_state": {"method": "r²SCAN+rVV10", "program": "dft", "energy_above_hull_meV_per_atom": 11, "magnetic_order": "none"}, "run_times": {"this_property": ["r²SCAN+rVV10 single point with band energies, 6 runs (12 atoms, 3×3×3 k-mesh): from 8 s (bands at 90 k-points) to 22 s (bands at 320 k-points) on 16 vCPUs (Intel Xeon), summing to 93 s.", "BoltzTraP2, band interpolation and Boltzmann transport (12 atoms, 5 bands, 644 irreducible k-points): 21 s on 4 vCPUs (AMD EPYC).", "Together these used 26 vCPU-minutes."]}}